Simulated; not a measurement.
{"formula": "Cr2IrPt", "space_group": "Pmm2", "property": "magnetic ground state among collinear orders", "method": {"name": "r²SCAN", "program": "dft", "known_error": "On metals of V to Ni other than oxides and halides in our tests, it told rightly whether a magnet has a net moment or is an antiferromagnet in 82 of 96, made strong magnets' net moments 14% too large on average, and gave moments to 13 of 22 that have no magnetic order. Its competing phases and elements may have used any of our builds. Put on one zero, their energies agreed within 0.13 meV per atom in nine of ten, but about one magnetic run in fifty ended in another state."}, "notes": ["The moments are spins alone, and a site's is that within a sphere whose radius is about 0.4 of its atom's shortest bond.", "A label such as Cr1 counts that element's sites, in the structure's order.", "The values with spin–orbit coupling rest on a further run, with no atom moved and the spins started along c. All the others leave it out.", "r²SCAN puts the magnetic metals Cr, Fe and Co too low in energy beside many of their compounds, so one that has been made can seem unstable, most of all where that element is among its competing phases.", "Plain r²SCAN's moments in the antiferromagnetic metals that we tested were about right where the measured ones are large, but 1 to 2 μB too high where those are about 2 μB or less. Plain r²SCAN also gives moments, small or large, to many metals that have no magnetic order.", "r²SCAN's large moments on Cr made several metals' volumes over 5% too large in our tests."], "caution": "Some of these results are doubtful; see the notes after them.", "values": {"magnetic_order": "antiferromagnetic", "kind_of_order_is_decided_in_this_method": true, "net_moment_μB_per_formula_unit": 0.0, "site_moments_μB": {"Cr1": [2.82, -2.82], "Cr2": [2.76, -2.76]}, "with_spin_orbit": {"sizes_of_spin_moments_μB": {"Cr": 2.78}}, "without_it_on_the_same_k_points": {"sizes_of_spin_moments_μB": {"Cr": 2.79}}, "list_of_orders": [{"order": "the ground state's order (spins opposed in all of the Cr1–Cr2 pairs at 2.80 Å, all of the Cr1–Cr1 pairs at 2.81 Å, none of the Cr1–Cr2 pairs at 3.60 Å and all of the Cr1–Cr1 pairs at 4.60 Å)", "energy_meV_per_magnetic_atom": -123}, {"order": "spins opposed in half of the Cr1–Cr2 pairs at 2.80 Å, all of the Cr1–Cr1 pairs at 2.81 Å, half of the Cr1–Cr2 pairs at 3.60 Å and all of the Cr1–Cr1 pairs at 4.60 Å", "energy_meV_per_magnetic_atom": -106}, {"order": "spins opposed in half of the Cr1–Cr2 pairs at 2.80 Å, all of the Cr1–Cr1 pairs at 2.81 Å, half of the Cr1–Cr2 pairs at 3.60 Å and none of the Cr1–Cr1 pairs at 4.60 Å", "energy_meV_per_magnetic_atom": -33}, {"order": "spins opposed in all of the Cr1–Cr2 pairs at 2.80 Å, none of the Cr1–Cr1 pairs at 2.81 Å, all of the Cr1–Cr2 pairs at 3.60 Å and none of the Cr1–Cr1 pairs at 4.60 Å", "energy_meV_per_magnetic_atom": 0}]}, "structure": {"cell": {"a": 2.73, "b": 4.369, "c": 4.685}, "sites": [["Cr", "1a", 0, 0, 0], ["Cr", "1b", 0, 0.5, 0.3512], ["Ir", "1c", 0.5, 0, 0.4984], ["Pt", "1d", 0.5, 0.5, 0.8513]], "relaxed_in": "r²SCAN", "starting_structure": "a calculated one from the Alexandria database"}, "ground_state": {"method": "r²SCAN", "program": "dft", "energy_above_hull_meV_per_atom": 63}, "notes_on_the_results": {"notes": ["By their coarse meshes of k-points, the list's energies can be several meV off.", "Spins are opposed in all of the Cr1–Cr1 pairs at 2.73 Å and in all of the Cr2–Cr2 pairs at 2.73 Å.", "This is the lowest state found from 13 collinear starts. The list's distances and energies, per Cr, are from rougher runs with fewer k-points, on the structure relaxed from parallel spins. With the two compared states relaxed and with the full k-points, this state lies 163 meV per Cr below the state that parallel spins led to. Some spins of a parallel start turned over by themselves, so there is no relaxed parallel state to compare with. The list leaves out further states, from +2.5 up."]}}